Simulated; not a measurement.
{"formula": "Tl2Ra2Cu2HgO8", "space_group": "I4mm", "property": "relaxed structure and formation energy", "method": {"name": "r²SCAN", "program": "our DFT code", "known_error": "On oxides and halides in our tests, it missed measured formation enthalpies by 0.07 eV per atom and volumes by 1% on average."}, "notes": ["A learned potential took the relaxation's first steps, and DFT finished it. No distortion of lower symmetry was looked for, except any that an order of spins or orbitals brings, so the crystal may be unstable against one.", "The values with spin–orbit coupling rest on a further run, with no atom moved and the spins started along c. All the others leave it out. In our tests on six compounds, our DFT code and VASP differed by 0.01 eV per atom on average in the coupling's effect on the formation energy.", "The hull is built from a list of measured and predicted phases of these elements, in the same method. Most of those were relaxed by a learned potential and then loosely by DFT, which in a few left the potential's cell as it was.", "In our tests the cohesive energies of 22 transition metals missed by 0.4 eV per atom on average, and a compound carries its elements' errors in proportion.", "Without spin–orbit coupling, which lowers free atoms of Tl, Pb, Bi and Po, the cohesive energy is too high.", "A label such as Tl1 counts that element's sites, in the structure's order.", "Our list of phases has no other structure of this formula, so none was compared.", "Nearly all the compounds of Ra from which the hull is built are copies of like elements' compounds, so a missing competing phase is likelier than usual.", "r²SCAN binds monovalent Cu in oxides too weakly against divalent Cu and the metal, by about 0.1 eV for each Cu atom in our test against measurement. So it makes Cu₂O unstable against CuO and Cu, though the real one is stable.", "Radium has no stable isotope, so this crystal is radioactive.", "Its gap is called direct or indirect in the zone of the magnetic cell, which is twice as large as the crystal's primitive cell and folds its bands.", "Its band edges weren't searched for again with spin–orbit coupling, so its gap with that may be too wide. Its two gaps alone don't show whether spin–orbit coupling has inverted the bands.", "r²SCAN can choose the wrong magnetic order, or give one to a crystal that really has none."], "caution": "Some of these results are doubtful; see the notes after them.", "structure": {"cell": {"a": 3.897, "c": 29.802}, "sites": [["Tl", "2a", 0, 0, 0], ["Tl", "2a", 0, 0, 0.2831], ["Ra", "2a", 0, 0, 0.1265], ["Ra", "2a", 0, 0, 0.8737], ["Cu", "2a", 0, 0, 0.4472], ["Cu", "2a", 0, 0, 0.5536], ["Hg", "2a", 0, 0, 0.7106], ["O", "2a", 0, 0, 0.2166], ["O", "2a", 0, 0, 0.3516], ["O", "2a", 0, 0, 0.641], ["O", "2a", 0, 0, 0.781], ["O", "4b", 0, 0.5, 0.0472], ["O", "4b", 0, 0.5, 0.4497]], "relaxed_in": "r²SCAN", "before_relaxation": {"source": "a guess, made by putting other elements into another crystal's structure, with its cell estimated from like compounds, by learned potentials and a fit to DFT's volumes", "space_group": "I4mm", "cell": {"a": 3.91, "c": 29.629}, "sites": [["Tl", "2a", 0, 0, 0], ["Tl", "2a", 0, 0, 0.2846], ["Ra", "2a", 0, 0, 0.1269], ["Ra", "2a", 0, 0, 0.8763], ["Cu", "2a", 0, 0, 0.4478], ["Cu", "2a", 0, 0, 0.5512], ["Hg", "2a", 0, 0, 0.7129], ["O", "2a", 0, 0, 0.2168], ["O", "2a", 0, 0, 0.3542], ["O", "2a", 0, 0, 0.6427], ["O", "2a", 0, 0, 0.7842], ["O", "4b", 0, 0.5, 0.0477], ["O", "4b", 0, 0.5, 0.4481]]}}, "values": {"formation_energy_eV_per_atom": -1.252, "energy_above_hull_meV_per_atom": 44, "cohesive_energy_eV_per_atom": 3.79, "band_gap_eV": 0.18, "gap_is_direct": true, "least_direct_gap_eV": 0.18, "density_g_per_cm3": 9.66, "volume_Å3_per_atom": 15.09, "magnetic_order": "antiferromagnetic", "kind_of_order_is_decided_in_this_method": true, "net_moment_μB_per_formula_unit": 0.0, "formation_energy_with_spin_orbit_eV_per_atom": -1.24, "band_gap_with_spin_orbit_eV": 0.14, "dimensions_of_bonding": 3, "is_polar": true, "nearest_neighbours_Å": {"Cu–O": 1.95, "Tl–O": 1.98, "Hg–O": 2.07, "Ra–O": 2.68}, "neighbours": {"Tl1": "8 O (4 at 2.40 and 4 at 2.46 Å) [TlO₈ cube]", "Tl2": "6 O (1 at 1.98, 1 at 2.04 and 4 at 2.76 Å, the nearest two 180° apart)", "Ra1 and Ra2": "9 O at 2.68 to 3.06 Å", "Cu1": "5 O (4 at 1.95 and 1 at 2.85 Å) [CuO₄ square]", "Cu2": "5 O (4 at 1.96 and 1 at 2.61 Å) [CuO₄ square]", "Hg": "6 O (1 at 2.07, 1 at 2.10 and 4 at 2.76 Å, the nearest two 180° apart)", "O1": "1 Tl at 1.98 Å, 1 Ra at 2.68 Å and 4 Hg at 2.76 Å", "O2": "1 Tl at 2.04 Å, 4 Ra at 2.83 Å and 1 Cu at 2.85 Å", "O3": "1 Hg at 2.07 Å, 1 Cu at 2.61 Å and 4 Ra at 2.79 Å", "O4": "1 Hg at 2.10 Å, 4 Tl at 2.76 Å and 1 Ra at 2.76 Å", "O5 and O6": "2 Cu at 1.95 to 1.96 Å (169 to 176° apart), 2 Tl at 2.40 to 2.46 Å and 2 Ra at 2.99 to 3.06 Å"}, "shortest_distances_of_other_pairs_Å": {"Cu–Cu": 3.17, "Tl–Cu": 3.17, "Tl–Hg": 3.5, "Ra–Cu": 3.51, "Ra–Hg": 3.72, "Tl–Ra": 3.77, "Tl–Tl": 3.9, "Ra–Ra": 3.9, "Hg–Hg": 3.9}, "lowest_mixture_of_other_formulas": [{"formula": "Ra2Cu3O6", "space_group": "P2/m", "share_of_atoms": 0.489, "formation_energy_eV_per_atom": -1.54, "structure_is_by_analogy": true}, {"formula": "Tl2O3", "space_group": "Ia-3", "share_of_atoms": 0.222, "formation_energy_eV_per_atom": -0.783, "structure_is_from": "the Materials Project"}, {"formula": "RaHgO2", "space_group": "R-3m", "share_of_atoms": 0.178, "formation_energy_eV_per_atom": -1.68, "structure_is_by_analogy": true}, {"formula": "Tl2HgO2", "space_group": "C2/m", "share_of_atoms": 0.111, "formation_energy_eV_per_atom": -0.63, "structure_is_by_analogy": true}], "energy_above_that_mixture_meV_per_atom": 44}, "notes_on_the_results": {"notes": ["Through its 8 O, Tl1 shares faces with 2 Ra, edges with 4 Tl and 8 Cu, and corners with 8 Ra. Through its 6 O, Tl2 shares edges with 4 Tl, 4 Ra and 4 Hg, and corners with 4 Tl (Tl–O–Tl 177°), 1 Ra and 1 Cu. Through its 9 O, Ra1 shares faces with 1 Tl, 4 Ra and 4 Cu, edges with 4 Hg, and corners with 5 Tl and 4 Ra. Through its 9 O, Ra2 shares faces with 1 Tl, 4 Ra and 4 Cu, edges with 4 Tl, and corners with 4 Tl, 4 Ra and 1 Hg. Through its 5 O, Cu1 shares faces with 4 Ra, edges with 4 Tl, and corners with 1 Tl and 4 Cu (Cu–O–Cu 176°). Through its 5 O, Cu2 shares faces with 4 Ra, edges with 4 Tl, and corners with 4 Cu (Cu–O–Cu 169°) and 1 Hg. Through its 6 O, Hg shares edges with 4 Tl, 4 Ra and 4 Hg, and corners with 1 Ra, 1 Cu and 4 Hg (Hg–O–Hg 173°).", "The formation energy is relative to hcp Tl, bcc Ra, fcc Cu, solid Hg and O₂ molecules.", "The relaxed crystal is itself among the listed phases, one built by analogy with a form of Tl₂Ba₂Cu₂HgO₈.", "Without a U, the gap in r²SCAN of a compound with moments on an open d shell can be several times too narrow."]}, "run_times": {"relaxation_and_ground_state": ["The learned potential PET-MAD, first guess at the structure, which DFT may not use (15 atoms): 18 s on 4 vCPUs (AMD EPYC).", "Our DFT code, r²SCAN single point, 7 runs (15 atoms): from 50 s (144 k-points, light settings) to 4.2 min (144 k-points, spin-polarised, light settings) on 4 vCPUs (Intel Xeon), summing to 14 min.", "Our DFT code, r²SCAN single point, 8 runs (spin-polarised): from 76 s (30 atoms, 72 k-points, light settings) to 9.8 min (30 atoms, 100 k-points, light settings) on 16 vCPUs (Intel Xeon), summing to 29 min.", "Our DFT code, r²SCAN relaxation, 5 runs (spin-polarised): from 3.4 min (15 atoms, 200 k-points, 7 steps) to 9.3 min (15 atoms, 200 k-points, 9 steps) on 16 vCPUs (Intel Xeon), summing to 33 min.", "Our DFT code, r²SCAN single point with band energies, 3 runs (30 atoms, spin-polarised): from 2.5 min (30 k-points, bands at 10 k-points) to 4.7 min (96 k-points, bands at 61 k-points) on 16 vCPUs (Intel Xeon), summing to 11 min.", "Our DFT code, r²SCAN+SOC single point with band energies (30 atoms, 30 k-points, bands at 10 k-points): 11 min on 16 vCPUs (Intel Xeon).", "Together these used 24 vCPU-hours."]}}